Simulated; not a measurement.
{"formula": "Tl3MgNi2F9", "space_group": "P-3m1", "property": "refractive index and optical absorption", "method": {"name": "r²SCAN+U by independent particles, moved to HSE06's gap, without excitons, local fields, phonons or spin–orbit coupling", "program": "dft", "known_error": "We have no test on magnets, and in our tests on 54 other crystals with direct gaps over 1.2 eV, it missed the refractive index measured below the gap by 3% on average."}, "notes": ["In a magnet one shift for all transitions is crude, and those within an ion's own shell, which colour many such crystals, are missing.", "The onsets share the error of HSE06's gap. In our tests on 44 magnetic insulators of 3d metals, HSE06 missed the measured gap, mostly an edge of absorption, by 0.7 eV on average, and was usually too wide.", "The remaining notes are on the crystal's structure and ground state.", "In our tests on five chlorides and bromides, the gap in r²SCAN with a U was up to 1.5 eV too narrow. We have tested no fluoride, whose gap may be several eV too narrow.", "r²SCAN+U can choose the wrong magnetic order, or give one to a crystal that really has none."], "values": {"refractive_index_at_long_wavelengths": 1.81, "electronic_permittivity": 3.27, "refractive_index_at_589_nm": 1.84, "birefringence_at_long_wavelengths": 0.0, "birefringence_at_589_nm": 0.0, "abbe_number": 36, "onset_of_direct_absorption_at_1_per_μm_eV": 4.85, "onset_above_band_gap_eV": 0.19, "onset_of_direct_absorption_at_10_per_μm_eV": 4.94, "direct_absorption_at_589_nm_per_μm": 0, "efficiency_of_an_ideal_solar_cell_0.5_μm_thick_by_direct_absorption_percent": 0.0}, "structure": {"cell": {"a": 5.778, "c": 7.078}, "sites": [["Tl", "1a", 0, 0, 0], ["Tl", "2d", "1/3", "2/3", 0.3303], ["Mg", "1b", 0, 0, 0.5], ["Ni", "2d", "1/3", "2/3", 0.8311], ["F", "3e", 0.5, 0, 0], ["F", "6i", 0.1659, 0.8341, 0.6655]], "relaxed_in": "r²SCAN+U (U = 2.4 eV on Ni)", "starting_structure": "a calculated one from the Alexandria database"}, "ground_state": {"method": "r²SCAN+U", "program": "dft", "energy_above_hull_meV_per_atom": 2, "magnetic_order": "antiferromagnetic"}, "notes_on_the_results": {"notes": ["Every transition is moved up by 0.89 eV, which makes the least direct gap 4.85 eV, as in HSE06. The band gap in HSE06 is 4.66 eV, and without phonons nothing is absorbed between the two.", "The transition across r²SCAN+U's least direct gap, at L, is allowed: its Kane energy 2|p|²/m is 1.07 eV, as a mean over polarisations.", "Up to 12 eV, the mean ε₂, smoothed by 0.1 eV, has peaks of 0.59 at 5.0 eV, 4.6 at 6.8 eV and 7.2 at 9.4 eV."]}, "run_times": {"this_property": ["HSE06 single point with band energies (15 atoms, 36 k-points, bands at 3 k-points, spin-polarised): 71 s on 16 vCPUs (Intel Xeon).", "r²SCAN+U single point with independent-particle optics (15 atoms, 243 k-points, 129 bands, k·p interpolation between the k-points, spin-polarised): 75 s on 16 vCPUs (Intel Xeon).", "r²SCAN+U single point with independent-particle optics (15 atoms, 243 k-points, 1 k-point for the optics, 37 empty bands, spin-polarised): 62 s on 16 vCPUs (Intel Xeon).", "Together these used 55 vCPU-minutes."]}}